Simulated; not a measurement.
{"formula": "V4Cr3", "space_group": "Cm", "property": "plasma frequency and Fermi velocity", "method": {"name": "r²SCAN", "program": "The DFT code and BoltzTraP2 26.3.1", "known_error": "In our tests on 28 metals, its plasma frequencies missed the measured ones by 13% in the median and were mostly too high, most of all in the magnets Fe and FeSn, at 1.7 and 2.6 times the measured."}, "notes": ["BoltzTraP2 interpolated the bands from 6666 irreducible k-points. The sums over the Fermi surface are at 300 K, without spin–orbit coupling. The plasma frequency is Drude's, unscreened. All electrons are taken to have one mean free path λ, which isn't calculated. Correlations that make electrons heavier are left out.", "These are the figures of the magnetic order that is given, and can change much with that order.", "The remaining notes are on the crystal's structure and ground state.", "r²SCAN puts the magnetic metals Cr, Fe and Co too low in energy beside many of their compounds, so one that has been made can seem unstable, most of all where that element is among its competing phases.", "r²SCAN can give a metal moments that are too large, or that the real one lacks, and can choose the wrong order."], "values": {"plasma_frequency_eV": 4.84, "rms_fermi_velocity_1e5_m_per_s": 3.27, "resistivity_times_mean_free_path_1e-16_ohm_m2": 7.57, "lowest_plasma_frequency_eV": 3.73, "highest_plasma_frequency_eV": 5.92, "resistivity_times_mean_free_path_along_best_axis_1e-16_ohm_m2": 4.87, "resistivity_times_mean_free_path_along_worst_axis_1e-16_ohm_m2": 13.4}, "structure": {"cell": {"a": 9.279, "b": 2.93, "c": 6.598, "beta": 98.26}, "sites": [["V", "2a", 0, 0, 0], ["V", "2a", 0.1389, 0, 0.4288], ["V", "2a", 0.28, 0, 0.848], ["V", "2a", 0.7199, 0, 0.1436], ["Cr", "2a", 0.4273, 0, 0.2858], ["Cr", "2a", 0.5672, 0, 0.7114], ["Cr", "2a", 0.8582, 0, 0.5683]], "relaxed_in": "r²SCAN", "starting_structure": "a calculated one from the Alexandria database"}, "ground_state": {"method": "r²SCAN", "program": "dft", "energy_above_hull_meV_per_atom": 42, "magnetic_order": "antiferromagnetic"}, "notes_on_the_results": {"notes": ["The plasma frequency is 5.92 eV along b, 4.61 along c and 3.73 normal to the bc plane, with a root mean square of 4.84. On their own k-mesh, these sums have 1.06 states per eV and atom at the Fermi level.", "The resistivity times λ is 4.87 × 10⁻¹⁶ Ω m² along b, 8.59 along c and 13.4 normal to the bc plane, with a harmonic mean of 7.57."]}, "run_times": {"this_property": ["r²SCAN single point with band energies, 27 runs (14 atoms, 576 k-points, spin-polarised): from 53 s (bands at 121 k-points) to 2.4 min (bands at 476 k-points) on 16 vCPUs (AMD EPYC), summing to 50 min.", "BoltzTraP2, band interpolation and Boltzmann transport, 4 runs (14 atoms, 30 bands): from 5 s (121 irreducible k-points) to 41 s (2,358 irreducible k-points) on 4 vCPUs (AMD EPYC), summing to 63 s.", "BoltzTraP2, band interpolation and Boltzmann transport (14 atoms, 30 bands, 6,666 irreducible k-points): 2.0 min on 32 vCPUs (Intel Xeon).", "Together these used 15 vCPU-hours."]}}